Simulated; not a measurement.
{"capacitor": "A film of wurtzite Al₀.₈₆Sc₀.₁₄N (0001), 8 cation planes thick, at the polar bulk's lattice, between Ta(111) electrodes", "model": "It's a periodic stack at 0 K, which starts as one domain with abrupt, coherent interfaces, though the search may move their outermost anions. One slab of the electrode joins the film's top to the next image's bottom, which shorts the capacitor. The cell's area is 60.9 Å², each plane has 7 of the film's cations, and the electrodes are strained onto it. The alloy is one ordered arrangement, with the same composition in every layer, and its rarer cations in zigzag chains of neighbours across the film, so its gap can differ from a random alloy's. Unless a change is named, the film starts stoichiometric, in whole bilayers. Polarisation is counted from the flat, layered form's, so it points to the metal-polar face.", "method": "Plane-wave PAW DFT in VASP 6.6.1 at 520 eV, with 4 irreducible k-points, Gaussian smearing of 0.15 eV and no spin. For each face the learned potential PET-MAD proposed structures, from a basin-hopping search of the registry and the outermost atoms' places, at one orientation of the electrode. Where it found several low ones, they were ranked by three DFT steps each, in a film of 6 cation planes whose middle was held as in the bulk. The whole stack's atoms and its third cell vector were then relaxed in r²SCAN+rVV10, with PET-MAD proposing the steps. Every other method is a single point on that structure. A barrier is the distance from the Fermi level to the film's band edge, extrapolated to its outermost cations along the straight line of the electrostatic potential at its middle's atoms, whose slope is the field. In a polar (001) fluorite that line is fitted with a tail from each face, which falls to 31% a plane, so its field is the one that the middle would have without the faces' distortions. r²SCAN+rVV10's edges are those of a crystal that repeats the film's middle, on a Γ-centred mesh and without spin–orbit coupling. Each other method's edges are those, moved by its difference from r²SCAN+rVV10 in the bulk. r²SCAN+rVV10, PBEsol, LDA and RPBE, whose gaps are too small, are each self-consistent in the whole stack, as is TASK, whose gap is wider. The values with HSE06's edges keep r²SCAN+rVV10's potential and Fermi level in the stack. The polarisation is the Berry phase of the crystal that repeats the middle, and the displacement field adds the electrons' response to the film's field, by PBEsol's optical permittivity. A layer's offset is null where it lacks a fifth or more of the bulk's anions. A contact is a pair within 1.2 times the sum of its covalent radii, and isn't a bond where anions lie between two metals.", "known_errors": "These ideal interfaces miss our marks against measured ones, which are rough, oxidised and full of defects. Our 52 barriers with HSE06's edges are a mean of 0.6 eV (28%) off, counting three that we couldn't calculate as wholly wrong, and their changes between electrodes 0.47 eV (94%), with 71% of signs right. In GaN the Fermi level always came out too near the valence band, by up to 1.2 eV. In our own tests, HSE06 in the whole stack differed from its edges alone by a mean of 0.15 eV, and by up to 0.7 (25%). An electrode twice as thick moved two stacks' barriers by up to 0.07 eV (3%), and Quantum ESPRESSO matched VASP's PBEsol barriers to a mean of 0.01 eV (under 1%). The barriers' changes on switching also miss our mark. Eight are a mean of 0.7 eV (130%) from measured ones, which is worse than guessing no change. SrRuO₃'s screening length on BaTiO₃ is 2.1 and 3.4 times two measured ones. An electrode twice as thick moved two stacks' changes by 0.05 eV (14 and 10%). Faces of nearly the same energy can have very different barriers, and the search can miss a lower one. Between HfO₂, Hf₀.₅Zr₀.₅O₂ and ZrO₂ on one electrode, beyond the usual shift between those films, 30% of the barriers differed by over 0.25 eV (14% of their mean), and the worst by 2.5 eV, which can reverse the change on switching. So such a difference may come from the face that was found, and not from the film or electrode.", "the_film's_bulk": {"lattice": "stress-free", "atoms_in_its_cell": 28, "that_cell's_r²SCAN+rVV10_edges_A": [8.374, 8.395, 4.972], "angles_deg": [90.0, 90.0, 120.0], "gaps_eV": {"r²SCAN+rVV10": 3.91, "PBEsol": 3.4, "LDA": 3.35, "RPBE": 3.53, "TASK": 4.55, "HSE06": 4.85}, "the_polar_phase's_r²SCAN+rVV10_polarisation_across_the_film_uC_per_cm2": 123.4, "its_PBEsol_optical_permittivity": 5.12}, "the_electrodes": {"crystal": "bcc Ta", "face": "Ta(111)", "r²SCAN+rVV10_bulk_a_b_c_A": [3.295, 3.295, 3.295], "principal_strains_to_fit_the_film_percent": [4.0, 3.7], "atomic_planes": 9, "atoms_in_its_first_plane": {"Ta": 3}}, "on_switching": {"about": "The downward state is the upward one inverted. Each polarity has its own lowest interfaces, so these include any change in their bonding or registry, which a real electrode may not follow. The effective screening length is ε₀ times the barrier's change over the displacement field's, and is negative where that bonding outweighs the imperfect screening.", "either_electrode": {"electron_barrier_with_the_polarisation_pointing_away_less_towards_it_eV": {"the_methods_agree_in_sign": "too close to tell", "PBEsol_on_a_finer_k-mesh": 0.09}}}, "polarised_upwards": {"outcome": "It stays polar, with 98% of the bulk's polarisation across its middle.", "between_the_outermost_cation_planes_A": 17.43, "barriers_at_the_bottom_and_top_eV": {"HSE06's edges on r²SCAN+rVV10's line-up": {"for_electrons": [1.97, 1.91], "for_holes": [2.73, 2.79]}, "r²SCAN+rVV10": {"for_electrons": [1.64, 1.58], "for_holes": [2.12, 2.18]}, "PBEsol": {"for_electrons": [1.38, 1.29], "for_holes": [1.87, 1.97]}, "LDA": {"for_electrons": [1.34, 1.22], "for_holes": [1.86, 1.98]}, "RPBE": {"for_electrons": [1.47, 1.39], "for_holes": [1.92, 2.0]}, "TASK": {"for_electrons": [1.97, 1.95], "for_holes": [2.44, 2.46]}, "PBEsol_on_a_finer_k-mesh": {"for_electrons": [1.38, 1.29], "for_holes": [1.87, 1.96]}}, "r²SCAN+rVV10_in_the_middle": {"upward_polarisation_of_its_structure_at_no_field_uC_per_cm2": 121.5, "upward_displacement_field_uC_per_cm2": 121.3, "strain_across_the_film_percent": -0.1}, "r²SCAN+rVV10_cation_planes_from_the_bottom": {"height_A": [0.0, 2.47, 4.96, 7.44, 9.93, 12.4, 14.88, 17.43], "cations'_offset_above_their_layer's_anions_A": [0.52, 0.55, 0.55, 0.55, 0.55, 0.54, 0.55, 0.61], "that_offset_in_the_bulk_A": [0.56, 0.56, 0.56, 0.56, 0.56, 0.56, 0.56, 0.56], "states_at_the_Fermi_level_per_eV_and_cation": [0.013, 0.0013, 0.00015, 3.4e-05, 0.00014, 0.00074, 0.0055, 0.041], "cations'_mean_Bader_charge_e": [2.31, 2.32, 2.32, 2.32, 2.32, 2.32, 2.32, 1.95]}, "r²SCAN+rVV10_interfaces": {"bottom": {"outermost_cations_to_the_electrode's_first_plane_A": 2.47, "that_plane's_buckling_A": 0.06, "outermost_non-metals'_heights_beyond_those_cations_A": {"N": [-0.09, 0.47, 0.48, 0.53, 0.72, 0.74, 0.82]}, "contacts_from_the_film_to_the_electrode": [{"pair": "N–Ta", "per_nm2": 9.9, "shortest_and_mean_A": [2.02, 2.08]}, {"pair": "Al–Ta", "per_nm2": 19.7, "shortest_and_mean_A": [2.92, 3.16]}, {"pair": "Sc–Ta", "per_nm2": 3.3, "shortest_and_mean_A": [2.99, 3.19]}], "Bader_charge_of_the_electrode's_nearer_half_e_per_nm2": 3.7, "outermost_non-metals'_mean_Bader_charges_e": {"N": -2.15}, "search": "PET-MAD relaxed 192 structures, and DFT tried 4. In J/m² over the chosen one they had 0.02, 0.00, 0.13, 0.11 in r²SCAN+rVV10, roughly, and -0.03, 0.00, 0.04, 0.08 on PET-MAD."}, "top": {"outermost_cations_to_the_electrode's_first_plane_A": 1.96, "that_plane's_buckling_A": 0.03, "outermost_non-metals'_heights_beyond_those_cations_A": {"N": [-0.71, -0.71, -0.69, -0.66, -0.51, -0.5, -0.48]}, "contacts_from_the_film_to_the_electrode": [{"pair": "N–Ta", "per_nm2": 4.9, "shortest_and_mean_A": [2.46, 2.47]}, {"pair": "Al–Ta", "per_nm2": 24.6, "shortest_and_mean_A": [2.64, 2.91]}, {"pair": "Sc–Ta", "per_nm2": 11.5, "shortest_and_mean_A": [3.42, 3.63]}], "Bader_charge_of_the_electrode's_nearer_half_e_per_nm2": -1.2, "outermost_non-metals'_mean_Bader_charges_e": {"N": -2.32}, "search": "PET-MAD relaxed 192 structures, and DFT tried 4. In J/m² over the chosen one they had 0.00, 0.14, 0.02, 0.06 in r²SCAN+rVV10, roughly, and 0.00, 0.07, 0.07, 0.13 on PET-MAD."}}, "r²SCAN+rVV10_structure": {"formula": "N56Sc8Al48Ta27", "cell_A": [[8.374, 0.0, 0.0], [-4.201, 7.268, 0.0], [-1.275, -2.448, 28.727]], "only_these_atoms_are_printed": "those from 0.7 Å inside the outermost cations' planes to 3.7 Å outside", "atoms_x_y_z_A": "Ta 4.04 5.34 -2.86; Ta 0.65 3.02 -2.83; Ta 0.35 7.13 -2.79; Ta 7.19 1.05 -2.50; Ta -1.68 4.90 -2.46; Ta 3.69 2.39 -2.44; N 3.54 5.30 -0.82; N 1.10 3.37 -0.74; N 0.57 6.58 -0.72; N 7.04 1.43 -0.53; N -1.80 4.55 -0.48; N 4.10 2.41 -0.47; Al 1.74 5.12 -0.22; Al 4.78 4.11 -0.02; Sc 4.18 7.16 -0.01; Al -0.65 3.10 0.00; Al 5.28 1.02 0.01; N 1.91 0.36 0.09; Al -1.12 6.24 0.12; Al 2.31 2.13 0.12; N 1.78 5.19 16.74; N 8.30 0.00 16.77; N 5.28 1.02 16.92; N -0.57 3.06 16.93; N 4.81 4.23 16.95; Al 7.12 1.29 17.35; Al -1.69 4.54 17.39; Al 4.10 2.50 17.39; Al 3.45 5.66 17.40; Al 1.35 3.50 17.41; Al 0.54 6.41 17.41; Sc 1.81 0.35 17.63; Ta -0.31 2.88 19.37; Ta 5.05 0.86 19.38; Ta 4.80 4.56 19.40; Ta 7.58 0.11 20.07; Ta 2.97 2.67 20.13; Ta -1.00 5.37 20.15; Ta 1.80 5.16 20.85; Ta 1.77 0.31 21.05; Ta 5.96 2.76 21.12"}}, "notes_on_the_results": {"doubts": ["In this stack, the bottom electrode's planes 1 and 2, counted from the film, rearranged, with atoms up to 0.7 Å (rms) from its crystal's sites.", "In this stack, the top electrode's plane 1, counted from the film, rearranged, with atoms 0.7 Å (rms) from its crystal's sites."]}, "run_times": ["r²SCAN+rVV10 relaxation of the film's bulk crystal in VASP (28 atoms): 7,406 s on 32 vCPUs (AMD EPYC).", "r²SCAN+rVV10, PBEsol, LDA, RPBE, TASK band edges of the film's bulk crystal in VASP (28 atoms): 233 s on 32 vCPUs (AMD EPYC).", "HSE06 band edges of the film's bulk crystal in VASP (28 atoms): 884 s on 32 vCPUs (AMD EPYC).", "r²SCAN+rVV10 Berry phases and PBEsol optical permittivity of the film's bulk crystal in VASP (28 atoms): 1,209 s on 32 vCPUs (AMD EPYC).", "r²SCAN+rVV10 relaxation of an electrode's bulk crystal in VASP (2 atoms): 173 s on 16 vCPUs (AMD EPYC).", "search for an interface's structure with the learned potential PET-MAD, 2 runs (83 atoms): 267 to 452 s each on 32 vCPUs (AMD EPYC).", "first relaxation of a capacitor with the learned potential PET-MAD, 8 runs (111 to 139 atoms): 14 to 28 s each on 8 vCPUs (AMD EPYC, Intel Xeon).", "r²SCAN+rVV10 relaxation of a capacitor in VASP, with steps from PET-MAD, 8 runs (111 to 139 atoms): 1,079 to 2,537 s each on 32 vCPUs (AMD EPYC, Intel Xeon).", "r²SCAN+rVV10 single point of a capacitor in VASP, with Bader charges by critic2 (139 atoms): 1,211 s on 32 vCPUs (AMD EPYC).", "PBEsol, LDA, RPBE single points of a capacitor in VASP (139 atoms): 881 s on 32 vCPUs (AMD EPYC).", "PBEsol single point of a capacitor in VASP (139 atoms): 690 s on 32 vCPUs (AMD EPYC).", "r²SCAN+rVV10 single point of a capacitor with spin in VASP (139 atoms): 1,964 s on 32 vCPUs (AMD EPYC).", "TASK single point of a capacitor in VASP (139 atoms): 1,040 s on 32 vCPUs (AMD EPYC).", "r²SCAN+rVV10 band edges and Berry phase of a crystal that repeats the film's middle in VASP (28 atoms): 114 s on 32 vCPUs (Intel Xeon)."]}